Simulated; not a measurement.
{"formula": "Pb2CrF7", "space_group": "P2_1/c", "property": "relaxed structure and formation energy", "method": {"name": "r²SCAN+U (U = 1 eV on Cr)", "program": "dft", "known_error": "On oxides and halides with a U in our tests, it missed measured formation enthalpies by 0.03 eV per atom and volumes by 1% on average. Its competing phases and elements may have used any of our builds. Put on one zero, their energies agreed within 0.13 meV per atom in nine of ten, but about one magnetic run in fifty ended in another state."}, "notes": ["A learned potential took the relaxation's first steps, and DFT finished it. No distortion of lower symmetry was looked for, except any that an order of spins or orbitals brings, so the crystal may be unstable against one.", "The values with spin–orbit coupling rest on a further run, with no atom moved and the spins started along c. All the others leave it out. In our tests on four compounds of Pb, formation energies lay 0.12 eV per atom below measured enthalpies on average without the coupling, and 0.03 below with it.", "The hull is built from a list of measured and predicted phases of these elements, in the same method. Most of those were relaxed by a learned potential and then loosely by DFT, which in a few left the potential's cell as it was.", "The energies of the metals with a U, and of O₂, F₂ and Cl₂, each have a shift that is fitted to measured formation enthalpies.", "In our tests on fluorides of Cr and Co, the method favoured the metal's higher valence by about 0.2 eV per metal atom, which bears on the energy above the hull.", "A label such as Pb1 counts that element's sites, in the structure's order.", "The formation energy is relative to fcc Pb, Cr's fitted energy and F₂'s fitted energy.", "Our list of phases has no other structure of this formula, so none was compared.", "In our tests on five chlorides and bromides, the gap in r²SCAN with a U was up to 1.5 eV too narrow. We have tested no fluoride, whose gap may be several eV too narrow.", "With spin–orbit coupling a gap in r²SCAN+U is usually too narrow, so it needn't be nearer the real one than the gap without.", "r²SCAN+U can choose the wrong magnetic order, or give one to a crystal that really has none."], "caution": "Some of these results are doubtful; see the notes after them.", "values": {"formation_energy_eV_per_atom": -2.793, "energy_above_hull_meV_per_atom": 0, "band_gap_eV": 3.61, "gap_is_direct": true, "least_direct_gap_eV": 3.61, "density_g_per_cm3": 6.83, "volume_Å3_per_atom": 14.58, "magnetic_order": "ferromagnetic", "kind_of_order_is_decided_in_this_method": false, "net_moment_μB_per_formula_unit": 3.0, "formation_energy_with_spin_orbit_eV_per_atom": -2.715, "band_gap_with_spin_orbit_eV": 3.41, "dimensions_of_bonding": 3, "is_polar": false, "nearest_neighbours_Å": {"Cr–F": 1.89, "Pb–F": 2.34}, "neighbours": {"Pb1": "6 F at 2.34 to 2.86 Å [1 more F at 3.03 Å]", "Pb2": "8 F at 2.41 to 2.75 Å [1 more F at 3.21 Å]", "Cr": "6 F at 1.89 to 1.94 Å [CrF₆ octahedron, angles 85 to 96°]", "F1": "1 Cr at 1.94 Å and 2 Pb at 2.42 and 2.75 Å", "F2, F5, F6 and F7": "1 Cr at 1.89 to 1.93 Å and 2 Pb at 2.50 to 2.86 Å", "F3": "3 Pb (1 at 2.34, 1 at 2.41 and 1 at 2.43 Å)", "F4": "1 Cr at 1.91 Å and 1 Pb at 2.43 Å (Cr–F–Pb 121°)"}, "shortest_distances_of_other_pairs_Å": {"Pb–Cr": 3.52, "Pb–Pb": 3.91}, "lowest_mixture_of_other_formulas": [{"formula": "Pb5Cr3F19", "space_group": "I4cm", "share_of_atoms": 0.9, "formation_energy_eV_per_atom": -2.813}, {"formula": "PbF2", "space_group": "Fm-3m", "share_of_atoms": 0.1, "formation_energy_eV_per_atom": -2.571, "structure_is_from": "the Materials Project"}], "energy_above_that_mixture_meV_per_atom": -5}, "measured": ["Measured at an unlisted temperature: a = 5.463 Å, b = 11.208 Å, c = 9.574 Å and β = 91.20° (Acta Crystallographica E, 2010; COD 2226008). The relaxed volume is 0.5% smaller. In the measured cell, the relaxed fractional coordinates put every atom within 0.06 Å of its measured place.", "Measured: volume 14.65 Å³/atom (293 K, diffraction)."], "structure": {"cell": {"a": 5.47, "b": 11.262, "c": 9.47, "beta": 91.2}, "sites": [["Pb", "4e", 0.2181, 0.1896, 0.0558], ["Pb", "4e", 0.241, 0.5606, 0.1376], ["Cr", "4e", 0.3008, 0.6329, 0.7055], ["F", "4e", 0.04, 0.7403, 0.7566], ["F", "4e", 0.0862, 0.0022, 0.1964], ["F", "4e", 0.1178, 0.1125, 0.505], ["F", "4e", 0.2103, 0.674, 0.5161], ["F", "4e", 0.4029, 0.5952, 0.8948], ["F", "4e", 0.4421, 0.0352, 0.8565], ["F", "4e", 0.471, 0.2368, 0.288]], "relaxed_in": "r²SCAN+U (U = 1 eV on Cr)", "before_relaxation": {"source": "a measured one from the Crystallography Open Database", "space_group": "P2_1/c", "cell": {"a": 5.463, "b": 11.208, "c": 9.574, "beta": 91.2}, "sites": [["Pb", "4e", 0.2193, 0.1875, 0.0553], ["Pb", "4e", 0.2399, 0.5609, 0.1353], ["Cr", "4e", 0.3, 0.6328, 0.7077], ["F", "4e", 0.043, 0.7415, 0.7594], ["F", "4e", 0.0826, 0.0003, 0.1978], ["F", "4e", 0.1204, 0.115, 0.5059], ["F", "4e", 0.2089, 0.6752, 0.5208], ["F", "4e", 0.3978, 0.5941, 0.8938], ["F", "4e", 0.4489, 0.0321, 0.8544], ["F", "4e", 0.4719, 0.2378, 0.2859]]}}, "notes_on_the_results": {"notes": ["The lowest orders that were compared lie within 1 meV per magnetic atom of each other, so in this method the crystal would order only below about 10 K, if at all, unless other pairs of spins couple more strongly.", "Through its 6 F, Pb1 shares an edge with 1 Pb, and corners with 4 Pb (Pb–F–Pb 112 to 127°) and 5 Cr. Through its 8 F, Pb2 shares edges with 3 Pb and 2 Cr, and corners with 4 Pb and 2 Cr. Through its 6 F, Cr shares edges with 2 Pb, and corners with 7 Pb.", "The relaxed crystal is itself among the listed phases, one from the Materials Project, and the Materials Project or the COD lists a sample in its space group.", "The magnetic order is undecided, since the lowest states are too close to rank with confidence.", "The gap depends on the order: in r²SCAN+U and on the same k-points, another state, with opposed spins and no net moment, has a gap that is 0.18 eV wider.", "Occupations of the d shells' natural orbitals, out of 1 for each spin, with U = 1 eV on Cr: Cr, majority 0.98 × 3, 0.25, 0.24 and minority 0.20 × 2, 0.09 × 2, 0.08.", "The band gap is direct, at the zone-boundary point k = (0.5, 0, 0). Both edges of the gap belong to the majority spin. Here k is in the reciprocal axes of the conventional cell.", "Its band edges weren't searched for again with spin–orbit coupling, so its gap with that may be too wide."]}, "run_times": {"relaxation_and_ground_state": ["The learned potential PET-OMat, first guess at the structure, which DFT may not use (40 atoms): 10 s on 4 vCPUs (AMD EPYC).", "r²SCAN+U single point, 17 runs (spin-polarised): from 12 s (40 atoms, 20 k-points, light settings) to 30 s (80 atoms, 12 k-points, light settings) on 16 vCPUs (AMD EPYC), summing to 6.0 min.", "r²SCAN+U single point (40 atoms, 20 k-points, light settings): 26 s on 4 vCPUs (AMD EPYC).", "r²SCAN+U relaxation, 4 runs (40 atoms, spin-polarised): from 48 s to 2.0 min (both of those: 64 k-points, 2 steps) on 16 vCPUs (AMD EPYC), summing to 5.5 min.", "r²SCAN+U single point with band energies, 3 runs (40 atoms, spin-polarised): from 33 s (12 k-points, bands at 17 k-points) to 86 s (64 k-points, bands at 58 k-points) on 16 vCPUs (AMD EPYC), summing to 2.7 min.", "r²SCAN+U+SOC single point with band energies (40 atoms, 12 k-points, bands at 17 k-points): 65 s on 16 vCPUs (AMD EPYC).", "Together these used 4.1 vCPU-hours."]}}